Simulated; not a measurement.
{"formula": "LaYF6", "space_group": "P4_2/m", "property": "dielectric response", "method": {"name": "r²SCAN perturbation theory, at 0 K", "program": "dft", "known_error": "In our tests against measurements, in r²SCAN, electronic permittivities of main-group and closed-shell compounds were typically 4% too high (65 crystals)."}, "notes": ["The indices and the reflectance, at normal incidence, hold well below the gap and above the vibrations, and the polarisability is by Clausius and Mossotti's relation. A single permittivity is a mean over directions, and the single index and the reflectance follow from the mean electronic permittivity. The principal indices are listed lowest first, and the birefringence is their spread.", "Tensors have x along a and y in the plane of a and b, and a Born tensor is that of the atom at its site's listed position, with a row for each direction of the field. An element's sites are numbered in the structure's order.", "The listed frequencies are harmonic, at Γ and transverse, with each degenerate set given once. Stability away from Γ wasn't calculated.", "The remaining notes are on the crystal's structure and ground state.", "The gap of a halide in r²SCAN is typically 25 to 35% too narrow, by our tests."], "caution": "Some of these results are doubtful; see the notes after them.", "values": {"static_permittivity": null, "electronic_permittivity": 2.46, "ionic_permittivity": null, "refractive_index": 1.57, "principal_refractive_indices": [1.568, 1.568, 1.573], "birefringence": 0.005, "reflectance_below_the_gap": 0.049, "electronic_polarisability_Å3_per_formula_unit": 9.12, "static_permittivity_tensor": null, "electronic_permittivity_tensor": [[2.46, 0, 0], [0, 2.46, 0], [0, 0, 2.47]], "born_charges_e": [{"site": "La", "mean": 4.04, "tensor": [[4.22, -0.22, 0], [-0.5, 3.71, 0], [0, 0, 4.18]]}, {"site": "Y", "mean": 3.82, "tensor": [[3.9, -0.17, 0], [0.17, 3.9, 0], [0, 0, 3.65]]}, {"site": "F1", "mean": -1.28, "tensor": [[-1.2, -0.45, 0], [-0.48, -1.21, 0], [0, 0, -1.42]]}, {"site": "F2", "mean": -1.33, "tensor": [[-1.36, -0.65, 0.37], [-0.65, -1.37, 0.42], [0.35, 0.4, -1.25]]}], "infrared_active_frequencies_cm-1": [10, 23, 111, 133, 151, 187, 239, 249, 291, 304, 400, 406], "permittivity_that_each_adds": null, "other_optical_frequencies_cm-1": [43, 78, 110, 129, 134, 169, 180, 192, 211, 237, 239, 239, 280, 312, 316, 317, 350, 418, 497, 505, 528], "highest_polar_longitudinal_frequency_cm-1": 540}, "structure": {"cell": {"a": 5.408, "c": 7.967}, "sites": [["La", "2a", 0, 0, 0], ["Y", "2f", 0.5, 0.5, 0.25], ["F", "4j", 0.3035, 0.3569, 0], ["F", "8k", 0.1773, 0.2735, 0.3122]], "relaxed_in": "r²SCAN", "starting_structure": "a calculated one from the Alexandria database"}, "ground_state": {"method": "r²SCAN", "program": "dft", "energy_above_hull_meV_per_atom": 92, "magnetic_order": "none"}, "notes_on_the_results": {"notes": ["The static permittivity is too unsure to count as a result. A polar vibration, at 10 cm⁻¹, is too near zero to tell whether the crystal would distort, since for such a vibration a real frequency under 30 cm⁻¹ can't be told from an imaginary one. As calculated, the static permittivity would be 73.4 in the plane of a and b and 1261 along c, with a mean of 469. The polar vibrations' mean frequency, weighted by what each adds and taken over inverse squares, is only roughly 11 cm⁻¹.", "The lowest optical vibration's kinetic energy is 70% F and 30% La, and the highest one's 100% F.", "The structure's symmetry forbids piezoelectricity."]}, "run_times": {"this_property": ["r²SCAN DFPT Γ-point phonons, permittivity and Born charges with their ground state (16 atoms, 36 k-points, further k-points of its own for the field's response): 33 s on 16 vCPUs (Intel Xeon)."]}}